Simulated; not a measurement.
{"formula": "Ba2MnGaS5", "space_group": "Cmc2_1", "property": "refractive index and optical absorption", "method": {"name": "r²SCAN+rVV10 by independent particles, moved to HSE06's gap, without excitons, local fields, phonons or spin–orbit coupling", "program": "dft", "known_error": "We have no test on magnets, and in our tests on 54 other crystals with direct gaps over 1.2 eV, it missed the refractive index measured below the gap by 3% on average."}, "notes": ["HSE06 can hold up moments and open a false gap in a compound that is really a metal, as many with one d electron or a mixed valence are.", "The onsets share the error of HSE06's gap. In our tests on 44 magnetic insulators of 3d metals, HSE06 missed the measured gap, mostly an edge of absorption, by 0.7 eV on average, and was usually too wide.", "Coordinates of k are in the reciprocal axes of the conventional cell.", "The remaining notes are on the crystal's structure and ground state.", "r²SCAN+rVV10 can choose the wrong magnetic order, or give one to a crystal that really has none."], "caution": "Some of these results are doubtful; see the notes after them.", "values": {"refractive_index_at_long_wavelengths": 2.53, "electronic_permittivity": 6.39, "refractive_index_at_589_nm": 2.64, "refractive_index_at_589_nm_by_polarisation": {"along a": 2.6, "along b": 2.7, "along c": 2.61}, "birefringence_at_long_wavelengths": 0.191, "birefringence_at_589_nm": 0.094, "abbe_number": null, "onset_of_direct_absorption_at_1_per_μm_eV": 0.81, "onset_above_band_gap_eV": 0.03, "onset_of_direct_absorption_at_10_per_μm_eV": 2.86, "direct_absorption_at_589_nm_per_μm": 5.8, "efficiency_of_an_ideal_solar_cell_0.5_μm_thick_by_direct_absorption_percent": 20.1}, "structure": {"cell": {"a": 3.966, "b": 17.611, "c": 12.545}, "sites": [["Ba", "4a", 0, 0.1197, 0], ["Ba", "4a", 0, 0.138, 0.3769], ["Mn", "4a", 0, 0.2092, 0.663], ["Ga", "4a", 0, 0.4319, 0.2528], ["S", "4a", 0, 0.0663, 0.6488], ["S", "4a", 0, 0.2913, 0.0445], ["S", "4a", 0, 0.3105, 0.313], ["S", "4a", 0, 0.3389, 0.6836], ["S", "4a", 0, 0.497, 0.8986]], "relaxed_in": "r²SCAN+rVV10", "starting_structure": "a calculated one from the Alexandria database"}, "ground_state": {"method": "r²SCAN+rVV10", "program": "dft", "energy_above_hull_meV_per_atom": 78, "magnetic_order": "antiferromagnetic"}, "notes_on_the_results": {"notes": ["Every transition is moved up by 0.62 eV, which makes the least direct gap 0.78 eV, as in HSE06. That is also its band gap.", "The transition across r²SCAN+rVV10's least direct gap, at the zone-boundary point k = (0, 0, 0.5), is forbidden or nearly so: its Kane energy 2|p|²/m is under 0.01 eV. No transition at that point up to 3.0 eV higher has a mean Kane energy of 1 eV.", "Some polarisation reaches 1 per μm at 0.78 eV, and at 1.62 eV all of them do, a spread of 0.84 eV. By axis, it is first reached at 0.78 eV along a, 1.47 eV along b and 1.55 eV along c. In between, the strongest absorption falls back to 0.88 per μm, at 1.46 eV.", "Up to 8 eV, the mean ε₂, smoothed by 0.1 eV, has peaks of 0.65 at 1.0 eV, 1.5 at 2.1 eV and 8.0 at 7.2 eV.", "Light of 589 nm lies above the direct gap, so the index there is the real part of a complex one, which we haven't tested and which can change fast with the wavelength. The mean index rises by 0.0562 from 656 to 486 nm, for an Abbe number of 29.2, which doesn't count, since the crystal absorbs at or near those wavelengths.", "Sunlight (AM1.5G) offers 55.8 mA/cm² above the band gap of 0.78 eV, of which a film 500 nm thick on a mirror, with no reflection at its front, absorbs 44.4. With only the radiative loss of a perfect absorber with that gap, a film's efficiency would be 20.1%. That is as uncertain as the absorption near the edge.", "The shift exceeds the gap that it corrects, so the strength of the absorption near the edge is uncertain. Where that absorption is strong, the index is uncertain too, even at long wavelengths. In a magnet one shift for all transitions is crude, and those within an ion's own shell, which colour many such crystals, are missing.", "The remaining notes are on the crystal's structure and ground state.", "Calculated moments can open a gap as narrow as this crystal's in one that is really a metal, as r²SCAN's do in TaSe₂, though a real gap may also be wider."]}, "run_times": {"this_property": ["HSE06 single point with band energies, 3 runs (18 atoms, 20 k-points, bands at 4 k-points, spin-polarised): 65 to 81 s each on 16 vCPUs (AMD EPYC), summing to 3.6 min.", "PBEsol+U single point, 2 runs (18 atoms, 10 k-points, spin-polarised): 13 s each on 4 vCPUs (AMD EPYC).", "PBEsol+U search for the lowest filling of the orbitals (18 atoms, 10 k-points, spin-polarised, light settings): 33 s on 4 vCPUs (AMD EPYC).", "r²SCAN+rVV10 single point with independent-particle optics (18 atoms, 120 k-points, 60-point k-mesh for the optics, 189 bands, k·p interpolation between the k-points, spin-polarised): 91 s on 16 vCPUs (AMD EPYC).", "r²SCAN+rVV10 single point with independent-particle optics (18 atoms, 120 k-points, 1 k-point for the optics, 53 empty bands, spin-polarised): 2.0 min on 16 vCPUs (AMD EPYC).", "Together these used 2.0 vCPU-hours."]}}